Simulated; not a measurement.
{"formula": "K2LaAcO4", "space_group": "P2/m", "property": "band gap", "method": {"name": "HSE06, without phonons or spin–orbit coupling, but for the values that name the coupling", "program": "dft", "known_error": "In our tests on crystals other than halides to which it gave 4 to 6 eV, HSE06 missed 14 measured band gaps by 0.4 eV on average, nearly always too narrow, and 28 edges of absorption by as much, either way."}, "notes": ["The change that spin–orbit coupling makes to the gap is from HSE06 made self-consistent with it.", "Coordinates of k are in the reciprocal axes of the conventional cell."], "structure": {"cell": {"a": 6.56, "b": 3.785, "c": 6.614, "beta": 109.29}, "sites": [["K", "1a", 0, 0, 0], ["K", "1e", 0.5, 0.5, 0], ["La", "1f", 0, 0.5, 0.5], ["Ac", "1g", 0.5, 0, 0.5], ["O", "2m", 0.2252, 0, 0.6943], ["O", "2n", 0.2606, 0.5, 0.3035]], "relaxed_in": "r²SCAN", "starting_structure": "a calculated one from the Alexandria database"}, "values": {"band_gap_eV": 4.8, "gap_type": "indirect", "valence_top_at": "zone-boundary point k = (0.5, 0.5, −0.5)", "conduction_bottom_at": "Γ", "least_direct_gap_eV": 4.94, "least_direct_gap_at": "Γ", "band_gap_with_spin_orbit_eV": 4.54, "least_direct_gap_with_spin_orbit_eV": 4.72}, "ground_state": {"method": "r²SCAN", "program": "dft", "energy_above_hull_meV_per_atom": 5, "band_gap_eV": 3.93, "band_gap_with_spin_orbit_eV": 3.7, "magnetic_order": "none"}, "run_times": {"this_property": ["HSE06 single point with band energies, 2 runs (8 atoms, 45 k-points): 9 s (bands at 7 k-points) and 11 s (bands at 1 k-point) on 16 vCPUs (AMD EPYC).", "HSE06+SOC single point with band energies (8 atoms, 45 k-points, bands at 1 k-point): 4.4 min on 32 vCPUs (Intel Xeon).", "Together these used 2.4 vCPU-hours."]}}